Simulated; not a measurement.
{"step": "MoOCl3* + B* → MoOCl2* + BCl*", "face": "Mo(110)", "about": "Part of a network of reactions for the thermal atomic layer deposition of Mo on itself. The slab was cut from the crystal at rev-vdW-DF2's lattice (a = 3.149 Å), and is 6.7 Å thick, with its lowest 50% of atoms held. In rev-vdW-DF2's tests of this slab with Cl, CO and an adatom, a finer k-mesh than the energies' moved an energy of adsorption by up to 0.03 eV (1.5%), a wider cell (where the site was the same) by 0.02 eV (0.8%), and more held layers by 0.02 eV (0.9%), where the percentages are of those energies' mean size. ", "method": "Plane-wave PAW DFT in our DFT code. rev-vdW-DF2 made the structures and vibrations, from starts that learned potentials proposed, and r²SCAN+rVV10, optB88-vdW and RPBE are single points on those structures. optB88-vdW is close kin to rev-vdW-DF2, so their agreement shows little, and RPBE has no dispersion, so it binds large fragments too weakly. A star marks what is adsorbed. Each fragment is alone in its cell on a clean face, where a film that grows is crowded and rough. Energies are electronic, with no zero-point energy unless they say so. The slab is Mo64, with its lowest 32 atoms held, in a cell of 1.12 nm² by 22.5 Å, with a dipole correction. Its k-mesh is 2×2 shifted for structures and 3×3 for energies, which are extrapolated from a Gaussian smearing of 0.2 eV. Each energy had a search for lower electronic states. rev-vdW-DF2's also tested for a magnet, and the other methods have spin only where it found one. Wavenumbers are with the slab held still, so by the reduced mass the stretch of a bond to one of its atoms is too low, by up to about half where that atom is much the lighter. Reactants and products are each at their lowest found, and apart, from runs that aren't among those timed here. For a metal complex that any cycle doses, a whole silane, H2, O2, O3 and N2O, that is only among the forms in which it lands from the gas. Atoms count as bonded within 1.22 times the sum of their covalent radii plus 0.1 Å, and hollows of different stacking aren't told apart.", "search": "The learned potential PET-MAD began 18 scans and 40 guesses with the bonds half made, and refined the lowest, which it also tried at 24 other places. Another learned potential climbed from 32 copies of the lowest tops. DFT tried 4 of the lowest paths, and a lower one may exist. Moves between sites and conformers are taken to be faster than the step. One calculator jumped between all these structures, which is the likely cause of any warning on its trajectory's energy.", "known_errors": ["Against 15 barriers of small molecules on Ru, Rh, Ir and NiAl, derived from measurements (three are those of functionals that match molecular beams, one of them RPBE), the mean absolute error was 0.41 eV (46% of the mean size) in rev-vdW-DF2, 0.50 (55%) in r²SCAN+rVV10, 0.35 (39%) in optB88-vdW and 0.16 (18%) in RPBE. On average rev-vdW-DF2 put the 7 from the gas 0.56 eV (77%) too low, the 5 splittings on the surface 0.29 eV (31%) too low and the 3 recombinations 0.28 eV (22%) too high. In rev-vdW-DF2, 29 differences between them of over 0.2 eV (0.87 on average) were 58% off, and 86% had the right sign. So rev-vdW-DF2 missed our pass mark (0.2 eV and 25%, with differences under 50% off and 85% right in sign). RPBE met it. Trends between faces are barely tested. No measured case had a halogen, a precursor or a large ligand, or was on Mo or a silicide.", "In all 26 whole reactions that were checked against tabulated enthalpies (of metal halides, carbonyls and RuO₄), all four methods put the way from the gaseous precursor to the film too far uphill, by a mean 1.6 to 1.9 eV a molecule (47% to 57% of the mean size). Their spread doesn't show this error, and how it's shared among the steps is unknown.", "A random 162 steps were searched again on PET-MAD alone, about three times as hard and from another seed. In rev-vdW-DF2 its top was over 0.1 eV lower (about 14% of a typical barrier) in 24, and that much higher in 11. Only 10 of the lower ones were converged saddles that lead to the products, and those were at most 0.5 eV lower.", "As a test of the program alone, VASP made r²SCAN+rVV10 single points on the same structures for 1099 steps of smaller fragments without spin. Its barriers differed from our DFT code's by a mean 0.004 eV (0.6% of their mean size), and by at most 0.03."], "outcome": "On the lowest proposed path DFT couldn't converge this step's saddle, so the barrier is only an estimate, which may be too high or too low. The top is no stationary point: DFT relaxed it with its reacting coordinates held where PET-MAD's path was highest, and with springs on any other bond within the adsorbate that was about to part. ", "reaction_energy_eV": {"rev-vdW-DF2": 0.35, "r²SCAN+rVV10": 0.57, "optB88-vdW": 0.29, "RPBE": -0.13, "range": "0.70 eV, 209% of their mean size (0.28 eV without RPBE)", "signs": "differ, but only by RPBE's"}, "in_rev-vdW-DF2": {"apart": {"MoOCl3*": "Mo to 4 Mo; Cl to 3 Mo; Cl to 2 Mo (×2); O to 3 Mo", "B*": "B to 4 Mo", "MoOCl2*": "Mo to 4 Mo; Cl to 1 Mo (×2); O to 3 Mo", "BCl*": "B to 4 Mo"}, "at_the_top": {"bonds_to_the_slab_Å": {"Mo1–Mo(s)": [2.34, 2.67, 2.98, 3.01], "Cl2–Mo(s)": [2.54], "Cl3–Mo(s)": [2.62, 2.63, 2.75], "Cl4–Mo(s)": [2.58, 2.86, 2.9], "O5–Mo(s)": [2.08, 2.09], "B6–Mo(s)": [2.09, 2.13, 2.47, 2.53]}, "own_bonds_Å": {"Mo1–Cl2": 2.4, "Mo1–Cl3": 2.86, "Mo1–Cl4": 2.95, "Mo1–O5": 2.0, "Cl4–B6": 2.21}, "bader_charge_e": -2.47, "bader_charges_e": {"Mo1": 0.8, "Cl2": -0.57, "Cl3": -0.61, "Cl4": -0.54, "O5": -1.08, "B6": -0.47}, "work_function_eV": {"clean": 4.84, "with_it": 4.69}, "d_band_centre_of_the_bonded_atoms_when_clean_eV": -0.21, "largest_move_of_a_slab_atom_Å": 0.22, "wavenumbers_cm-1": "195i 95i 48 63 81 122 135 174 183 193 209 211 285 352 388 472 497 513"}}, "run_times": ["a search for a fragment's poses with the learned potential PET-MAD (69 atoms): 358 s on 16 vCPUs (AMD EPYC).", "a search for a step's saddles with the learned potential PET-MAD (70 atoms): 1,885 s on 16 vCPUs (AMD EPYC).", "rev-vdW-DF2 search for a saddle and its ends in our DFT code, with the learned potential PET-MAD choosing the steps, 2 runs (70 atoms): 773 to 4,449 s each on 16 vCPUs (AMD EPYC).", "rev-vdW-DF2 relaxation of a slab in our DFT code (64 atoms): 29 s on 16 vCPUs (AMD EPYC).", "rev-vdW-DF2 single point on a slab in our DFT code, with a search for lower electronic states, 3 runs (64 to 70 atoms): 19 to 427 s each on 16 vCPUs (AMD EPYC).", "r²SCAN+rVV10 single point on a slab in our DFT code, with a search for lower electronic states, 2 runs (64 to 70 atoms): 123 to 195 s each on 16 vCPUs (AMD EPYC).", "optB88-vdW single point on a slab in our DFT code, with a search for lower electronic states, 2 runs (64 to 70 atoms): 37 to 63 s each on 16 vCPUs (AMD EPYC).", "RPBE single point on a slab in our DFT code, with a search for lower electronic states, 2 runs (64 to 70 atoms): 32 to 70 s each on 16 vCPUs (AMD EPYC).", "searches for saddles and their ends with a learned potential, and not DFT (70 atoms): 24 s on one shared H100.", "rev-vdW-DF2 force constants of an adsorbate by finite differences in our DFT code (70 atoms): 797 s on 16 vCPUs (AMD EPYC)."]}